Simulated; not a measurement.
{"reaction": "SiCl2(NMe3) → SiCl2 + NMe3", "what": "Loss of NMe3 from dichloro(trimethylamine)silicon as a neutral molecule, in the gas", "ligands": {"NMe3": "trimethylamine"}, "about": "Each species is calculated as one uncharged molecule in vacuum, in its lowest form found, whatever its form in a real solid, liquid or vapour. Molecules are chosen to fill series, and some have never been made.", "series": ["Loss of NMe3 from MCl2(NMe3) as a neutral molecule, in the gas", "Loss of L from SiCl2L as a neutral molecule, in the gas"], "method": {"program": "The DFT code, in Gaussian basis sets, with all electrons and scalar relativity (X2C).", "structures": "Shapes, conformers and spins were searched with the learned potential OrbMol-v2. The lowest few of each spin were then relaxed in PBE0-D3(BJ), which also gave the harmonic vibrations. That used x2c-TZVPPall on C and H, and the energies' basis on other atoms.", "energies": "Single points on those structures, each with a search for lower electronic states, in x2c-TZVPPall (quadruple zeta from K on) with added diffuse functions, and with no counterpoise correction. Open shells are unrestricted, and so is a singlet where that lowers it. Each species has the spin that is lowest in ωB97M-V, which is the main method. ωB97M(2) is a double hybrid.", "CCSD(T)": "On restricted Hartree–Fock orbitals, in x2c-TZVPPall, plus MP2's change on going to x2c-QZVPPall with added diffuse functions. Hf to Hg instead have cc-pwCVTZ-PP and cc-pwCVQZ-PP, with core potentials. The valence is correlated, with any shells just under it, and the rest is frozen. It isn't extrapolated to a complete basis.", "thermal_terms": "An ideal gas at 1 bar, of rigid rotors with PBE0-D3(BJ)'s unscaled harmonic vibrations. The entropy of modes under about 100 cm⁻¹ is damped by Grimme's formula. Only one conformer counts, so entropies and free energies of floppy molecules are rough. All the methods share these terms, and the spin–orbit shift.", "charges_and_bond_orders": "Intrinsic charges and spin populations come from the DFT code's own form of intrinsic atomic orbitals, and bond orders are Wiberg–Mayer indices in similar orbitals.", "spin_orbit_coupling": "Only degenerate radicals' first-order lowering is counted, from their PBE0 orbitals, or for a free atom from the DFT code's built-in PBE atom."}, "check_against_measurements": "This reaction counts as unchecked, as the check had too few cases like it. On 25 measured binding enthalpies of neutral ligands (mostly CO on transition metals, and amines and ethers on group 13), ωB97M-V is off by a mean of 13 kJ/mol (12%), and misses the marks that were set beforehand.", "check_of_the_search": "Of 139 random reactions that were searched again, with 2.5 times the effort and other random starts, 0 of 263 species and 2 of 32 saddles came out over 4 kJ/mol lower. The largest fall in a barrier was 41 kJ/mol (13%). The reaction enthalpies moved by a mean of 0.1 kJ/mol (0.04%). That leaves out 1 whose repeat hadn't ended.", "products_less_reactants": {"enthalpy_at_298_K_kJ_per_mol": {"ωB97M-V": 113.5, "PBE0-D3(BJ)": 118.8, "r²SCAN-D4": 116.0, "ωB97M(2)": 117.7, "CCSD(T)": 116.5}, "agreement": "The 5 values agree on its sign. They span 5 kJ/mol, or 5% of ωB97M-V's.", "its_parts_kJ_per_mol": {"ωB97M-V electronic energy": 123.2, "spin–orbit shift": 0.0, "PBE0-D3(BJ) zero-point energy": -10.7, "heating to 298 K": 0.9}, "PBE0-D3(BJ)_entropy_at_298_K_J_per_mol_K": 168, "ωB97M-V_Gibbs_energy_at_1_bar_kJ_per_mol": {"298 K": 63, "500 K": 29, "700 K": -4}, "D3(BJ)_dispersion's_part_of_PBE0's_value_kJ_per_mol": 21.9}, "the_broken_bond_in_PBE0-D3(BJ)": {"ligand": "NMe3", "distances_Å": {"Si–N": 2.07}, "bond_order": 0.51, "relaxed_force_constant_N_per_m": 92, "ligand's_intrinsic_charge_e": 0.3, "ligand's_Bader_charge_e": 0.05, "electronic_energy_to_part_the_unrelaxed_fragments_kJ_per_mol": 141, "their_relaxation_afterwards_kJ_per_mol": {"the rest": -7, "the ligand": -6}}, "ceilings_on_the_rate": {"method": "A rough ceiling, as no path was searched: the equilibrium constant, times the rate at which the two products would rejoin if every collision of hard spheres 5 Å across did so, and at most kT/h. A barrier to rejoining, a change of spin or the need to line up makes the real rate lower, perhaps by powers of ten. It's the forward rate alone, in the high-pressure limit, so a small molecule at a reactor's pressure can be far slower, and a surface far faster. The rates aren't checked against measurements, and an error of 10 kJ/mol changes one 8-fold at 300 °C. The methods share their entropies, whose error can be tenfold too, and isn't in the spread.", "200 °C": {"log10_of_the_rate_per_s": {"ωB97M-V": 6.1, "PBE0-D3(BJ)": 5.5, "r²SCAN-D4": 5.8, "ωB97M(2)": 5.7, "CCSD(T)": 5.8}, "spread_across_methods_in_powers_of_ten": 0.6, "in_ωB97M-V": {"set_by": "the products' parting", "ΔH_kJ_per_mol": 111, "log10_of_the_prefactor_of_exp(−ΔH/RT)_per_s": 18.4}}, "300 °C": {"log10_of_the_rate_per_s": {"ωB97M-V": 8.2, "PBE0-D3(BJ)": 7.8, "r²SCAN-D4": 8.0, "ωB97M(2)": 7.9, "CCSD(T)": 8.0}, "spread_across_methods_in_powers_of_ten": 0.5, "in_ωB97M-V": {"set_by": "the products' parting", "ΔH_kJ_per_mol": 109, "log10_of_the_prefactor_of_exp(−ΔH/RT)_per_s": 18.2}}, "400 °C": {"log10_of_the_rate_per_s": {"ωB97M-V": 9.7, "PBE0-D3(BJ)": 9.3, "r²SCAN-D4": 9.5, "ωB97M(2)": 9.4, "CCSD(T)": 9.5}, "spread_across_methods_in_powers_of_ten": 0.4, "in_ωB97M-V": {"set_by": "the products' parting", "ΔH_kJ_per_mol": 108, "log10_of_the_prefactor_of_exp(−ΔH/RT)_per_s": 18.1}}}, "species": [{"species": "SiCl2(NMe3)", "name": "dichloro(trimethylamine)silicon", "formula": "C3H9Cl2NSi", "spin": "singlet", "starts_relaxed": {"by the learned potential": 40, "by DFT, until clearly higher": 1}, "in_PBE0-D3(BJ)": {"bonds_to_the_centre": [{"ligand": "Cl", "count": 2, "distances_Å": {"Si–Cl": 2.145}, "bond_order": 0.86, "relaxed_force_constant_N_per_m": 178, "ligand's_intrinsic_charge_e": -0.38}, {"ligand": "NMe3", "count": 1, "distances_Å": {"Si–N": 2.07}, "bond_order": 0.51, "relaxed_force_constant_N_per_m": 92, "ligand's_intrinsic_charge_e": 0.3}], "angles_degrees": {"Cl–Si–Cl": [100], "Cl–Si–N": [94]}, "centre's_charge_e": {"intrinsic": 0.46, "Bader": 1.51}, "dipole_moment_D": 6.05, "highest_filled_level_eV": -6.2, "orbital_gap_eV": 5.71, "zero_point_energy_kJ_per_mol": 334.0, "entropy_at_298_K_J_per_mol_K": 401, "strongest_harmonic_infrared_bands_[cm⁻¹,km/mol]": [[458, 108], [472, 59], [494, 44], [839, 48], [3049, 82]], "atoms_Å": "Si 0.000 0.000 0.000; Cl 1.405 1.574 -0.383; Cl 0.590 -0.540 1.990; C 1.110 -1.183 -2.328; N 1.183 -1.451 -0.884; C 2.586 -1.501 -0.452; C 0.519 -2.728 -0.586; H 1.614 -0.243 -2.543; H 0.064 -1.101 -2.624; H 1.585 -1.996 -2.883; H 3.059 -0.545 -0.665; H 2.623 -1.684 0.619; H 3.107 -2.301 -0.985; H 0.995 -3.536 -1.146; H -0.533 -2.659 -0.868; H 0.588 -2.927 0.482"}}, {"species": "SiCl2", "name": "silicon dichloride", "formula": "Cl2Si", "spin": "singlet", "spins_tried": ["singlet", "triplet"], "starts_relaxed": {"by the learned potential": 14, "by DFT, until clearly higher": 6}, "in_PBE0-D3(BJ)": {"bonds_to_the_centre": [{"ligand": "Cl", "count": 2, "distances_Å": {"Si–Cl": 2.078}, "bond_order": 1.06, "relaxed_force_constant_N_per_m": 239, "ligand's_intrinsic_charge_e": -0.29}], "angles_degrees": {"Cl–Si–Cl": [101]}, "centre's_charge_e": {"intrinsic": 0.58, "Bader": 1.5}, "dipole_moment_D": 0.9, "highest_filled_level_eV": -7.79, "orbital_gap_eV": 4.89, "zero_point_energy_kJ_per_mol": 7.3, "entropy_at_298_K_J_per_mol_K": 282, "strongest_harmonic_infrared_bands_[cm⁻¹,km/mol]": [[196, 2], [512, 273]], "atoms_Å": "Si 0.000 0.000 0.000; Cl -1.897 -0.780 0.335; Cl 0.814 -1.434 -1.265"}}, {"species": "NMe3", "name": "trimethylamine", "formula": "C3H9N", "smiles": "CN(C)C", "spin": "singlet"}], "run_times": ["search over shapes, conformers and spins, with the learned potential OrbMol-v2, 3 runs (3 to 16 atoms): 11 to 75 s each on 4 vCPUs (AMD EPYC).", "PBE0-D3(BJ) relaxations and vibrations, in the DFT code (16 atoms): 146 s on 8 vCPUs (AMD EPYC).", "single points in four functionals, with PBE0's charges and bond orders, in the DFT code (16 atoms): 71 s on 8 vCPUs (AMD EPYC).", "PBE0-D3(BJ) relaxations and vibrations, in the DFT code, 2 runs (3 to 13 atoms): 19 to 36 s each on 4 vCPUs (AMD EPYC).", "single points in four functionals, with PBE0's charges and bond orders, in the DFT code, 2 runs (3 to 13 atoms): 12 to 40 s each on 4 vCPUs (AMD EPYC).", "CCSD(T) in a triple-zeta basis, and MP2 in a quadruple-zeta one, in the DFT code (16 atoms): 216 s on 16 vCPUs (AMD EPYC).", "CCSD(T) in a triple-zeta basis, and MP2 in a quadruple-zeta one, in the DFT code (3 atoms): 5 s on 4 vCPUs (AMD EPYC).", "CCSD(T) in a triple-zeta basis, and MP2 in a quadruple-zeta one, in the DFT code (13 atoms): 22 s on 8 vCPUs (AMD EPYC).", "PBE0-D3(BJ) single points of the two unrelaxed fragments, in the DFT code (3 atoms): 4 s on 4 vCPUs (AMD EPYC)."]}